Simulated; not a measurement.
{"material": "amorphous SiO₂/largely crystalline HfO₂ with an oxide layer of Lu", "family": "dipole layers between amorphous silica and largely crystalline hafnia", "design": {"dopant": "Lu", "codopant": null, "share": 50}, "added_cations_1e14_per_cm2": {"Lu": 7.26}, "method": "Learned potentials made this structure. NEP89 quenched the two films, and PET-MAD relaxed them, and then, with every mass set to 25 u, melted the middle of the stack at 5000 K, held it at 3200 K for 4.5 ps, cooled it to 1400 K in 9 ps and then to 100 K, and relaxed it. r²SCAN at 500 eV (PAW, Γ point, dipole correction) then relaxed it for up to 12 steps, towards 0.12 eV/Å. Atoms tagged 0 stayed where the potentials put them, and those tagged 2 moved as one body. The undoped stacks' and crystalline oxides' values were calculated beforehand in the DFT code, with the same PAW files. A threshold shift is the vacuum step of a blank, which is the same stack with a layer of HfO₂, less this stack's.", "check_against_measurements": "This method missed its check: for six elements, differences between mean shifts were 0.32 V off, where 0.25 was allowed and predicting no change gives 0.44. That supports a large change's direction, and not its size. The other quantities are unchecked. No measured shift was compared for Lu.", "limits": "There is no silicon channel, gate metal or fixed charge, and the layer was put at the interface by hand. The potentials have no explicit long-range electrostatics. PET-MAD's energies favour large dipoles more than r²SCAN's do, so it probably exaggerates differences between layers. The slab's free faces can set its gap. The melt's height is fixed by an assumed volume for each oxide, which the added thickness mostly repeats.", "note": "This is one small glass. Its step scatters from glass to glass by 0.6 to 1.2 V, depending on the layer, so only the mean of many is a prediction. A state's shares are as the DFT code divides it among the atoms, and another division would give other shares.", "zero_of_the_shifts": "The blank only adds HfO₂ to HfO₂, which should shift nothing, yet its vacuum step lies 0.26 ± 0.05 V from that of the stack with no layer, for an unknown cause. So the zero of these shifts is unsure by about that much, and those from the blank were mostly more negative than the measured ones. This layer's mean shift is negative from the blank and positive from the stack with no layer, so the calculation doesn't show which way it moves a threshold.", "threshold_shift_of_all_cells_V": {"mean": -0.252, "standard_error": 0.076, "cells": 128, "mean_from_the_stack_with_no_layer": 0.013}, "r2SCAN": {"vacuum_step_hafnia_less_silica_eV": -0.835, "slab_gap_eV": 4.332, "highest_filled_state_shares": {"Si": 0.0, "O": 0.9, "Hf": 0.03, "Lu": 0.06}, "lowest_empty_state_shares": {"Si": 0.0, "O": 0.39, "Hf": 0.61, "Lu": 0.0}, "threshold_shift_V": -1.14, "largest_force_left_eV_per_angstrom": 0.098, "dopants": {"Lu": {"effective_coordination_number": 5.6, "oxygen_bond_angstrom": 2.224, "share_of_its_oxygens_on_Si": 0.5, "share_of_its_oxygens_on_Hf": 0.63}}, "Si_O_Si_bridges": 41, "oxygens_on_one_Si": 14, "O_O_bonds": 0}, "structure_from_the_learned_potentials": {"cell_angstrom": [10.5, 10.5, 29.0], "elements": "Si Si O O O Si O Si Si O O Si O O Si O O O O O O Si O O Si Si Si Si O O O Si O O O O Si O Si O O O O O Si O O O Si O O Si O Si O O Si O O O Si O Si O O O O O Si O Si O O O O Hf O Hf O Hf O O Hf O Hf Hf O O Hf O O O Hf O Hf O Hf O O O Hf O Hf O Hf Hf O Hf O O O O O O O O O O O O Hf O O O O Hf Hf O O Hf O O O Hf Hf Hf O Hf O O Hf O O O O Lu Lu O O O Lu O Lu O Lu Lu Lu O Lu O O O O O", "tags": "01101100010001111011011010111101100111011111110010010011101000001100010021211111222212222112121221111122111221211121212122121212122221222111221111111111111111111111", "positions_angstrom": [[5.265, 9.789, 6.211], [7.562, 5.765, 9.279], [0.517, 7.15, 13.345], [4.364, 3.748, 6.616], [8.589, 5.16, 10.372], [0.775, 5.961, 14.452], [2.082, 4.79, 7.266], [4.171, 7.804, 8.224], [0.012, 1.104, 6.938], [7.974, 8.63, 11.96], [4.382, 6.175, 7.943], [0.307, 8.926, 5.946], [2.952, 1.602, 7.421], [8.85, 0.414, 11.117], [9.196, 9.329, 11.108], [9.778, 2.867, 10.986], [3.844, 5.755, 11.612], [5.263, 8.869, 7.588], [7.866, 2.443, 12.788], [7.37, 6.43, 12.892], [6.665, 4.502, 8.736], [3.951, 7.36, 11.331], [1.766, 2.933, 9.137], [0.81, 10.486, 6.049], [1.321, 7.19, 17.219], [8.231, 9.89, 6.183], [1.29, 8.447, 12.726], [6.838, 7.374, 11.753], [1.688, 4.748, 13.941], [1.73, 6.268, 18.501], [0.596, 0.721, 8.436], [8.501, 2.196, 14.357], [9.723, 5.735, 14.785], [3.448, 6.298, 5.575], [4.139, 8.991, 5.285], [7.364, 7.012, 15.72], [3.051, 1.458, 11.608], [4.563, 3.893, 13.506], [2.056, 1.378, 8.754], [4.492, 1.122, 12.162], [9.309, 8.482, 9.735], [0.123, 9.168, 11.864], [6.763, 6.866, 10.184], [8.557, 3.283, 15.584], [10.019, 4.43, 10.332], [2.955, 3.187, 11.561], [1.498, 8.148, 5.155], [10.365, 4.466, 8.742], [8.435, 1.97, 11.297], [6.758, 9.815, 5.524], [2.825, 8.132, 7.366], [6.156, 3.237, 9.622], [8.307, 6.558, 8.035], [2.994, 7.885, 5.758], [3.97, 7.89, 9.8], [2.777, 0.819, 10.094], [4.212, 4.204, 11.94], [8.932, 0.849, 6.574], [2.621, 8.034, 11.943], [9.318, 9.075, 5.257], [3.603, 5.219, 6.836], [0.397, 2.699, 6.827], [4.455, 2.186, 7.222], [5.073, 0.924, 6.385], [5.4, 3.792, 10.927], [0.604, 4.935, 11.346], [5.297, 2.321, 8.621], [10.45, 8.149, 7.364], [1.056, 3.74, 7.936], [5.314, 7.915, 12.017], [9.045, 8.014, 8.194], [8.076, 9.159, 7.616], [2.095, 5.597, 23.785], [3.868, 3.014, 18.692], [9.091, 5.597, 23.782], [9.009, 8.349, 18.563], [1.776, 9.317, 13.987], [3.844, 8.933, 18.826], [2.497, 3.538, 16.358], [7.439, 0.527, 19.59], [9.084, 2.787, 23.841], [2.09, 0.346, 23.791], [0.342, 1.638, 23.419], [0.346, 0.385, 21.836], [9.223, 2.586, 17.582], [9.097, 9.476, 22.322], [9.096, 0.348, 23.793], [0.341, 3.111, 22.033], [3.843, 6.887, 23.418], [5.06, 10.306, 14.743], [7.415, 6.811, 18.227], [5.592, 8.036, 23.845], [7.528, 5.449, 19.727], [5.588, 0.346, 23.778], [0.542, 0.294, 14.904], [7.351, 0.379, 21.835], [2.094, 4.224, 22.314], [9.066, 4.26, 20.26], [1.781, 1.622, 19.227], [10.164, 7.204, 17.179], [5.776, 3.124, 17.882], [5.051, 8.91, 17.065], [9.088, 4.222, 22.316], [7.329, 5.633, 21.835], [0.284, 5.257, 19.643], [3.957, 1.295, 19.9], [3.868, 0.442, 18.114], [5.586, 4.226, 22.318], [2.095, 2.789, 23.842], [7.577, 4.182, 18.035], [2.093, 8.039, 23.843], [7.5, 9.646, 18.116], [2.279, 9.625, 20.127], [5.715, 4.604, 20.068], [7.347, 8.357, 22.033], [9.296, 1.519, 19.342], [5.588, 5.594, 23.796], [5.874, 1.884, 19.725], [3.831, 0.377, 21.83], [0.225, 1.553, 16.706], [5.594, 9.468, 22.314], [5.585, 2.787, 23.842], [1.971, 4.372, 20.261], [3.844, 8.353, 22.025], [2.371, 8.429, 17.268], [3.838, 1.637, 23.411], [2.375, 1.859, 17.235], [3.84, 3.101, 22.017], [7.345, 1.646, 17.717], [7.342, 6.886, 23.419], [0.346, 8.357, 22.023], [0.347, 5.634, 21.83], [7.335, 3.107, 22.023], [0.438, 0.228, 19.692], [0.346, 6.89, 23.413], [2.094, 9.475, 22.316], [3.847, 5.63, 21.834], [5.658, 6.966, 16.9], [9.004, 9.613, 20.247], [4.57, 7.09, 18.82], [7.338, 1.64, 23.414], [9.098, 8.037, 23.845], [4.339, 6.942, 15.371], [5.311, 9.836, 20.074], [1.655, 6.466, 15.75], [3.531, 9.049, 15.357], [6.29, 0.155, 16.459], [7.456, 1.047, 14.794], [0.076, 9.529, 18.225], [9.662, 9.44, 14.906], [8.684, 5.523, 16.622], [9.377, 6.771, 19.798], [3.62, 4.87, 15.273], [10.192, 4.332, 17.878], [5.434, 1.69, 13.946], [0.936, 3.242, 12.613], [8.656, 7.61, 14.142], [7.363, 2.311, 10.161], [3.726, 5.178, 19.355], [10.065, 1.868, 13.96], [5.022, 4.977, 17.14], [5.251, 2.208, 16.185], [1.78, 1.258, 12.59], [2.368, 0.447, 15.809]]}, "structure_after_r2SCAN": {"cell_angstrom": [10.5, 10.5, 29.0], "elements": "Si Si O O O Si O Si Si O O Si O O Si O O O O O O Si O O Si Si Si Si O O O Si O O O O Si O Si O O O O O Si O O O Si O O Si O Si O O Si O O O Si O Si O O O O O Si O Si O O O O Hf O Hf O Hf O O Hf O Hf Hf O O Hf O O O Hf O Hf O Hf O O O Hf O Hf O Hf Hf O Hf O O O O O O O O O O O O Hf O O O O Hf Hf O O Hf O O O Hf Hf Hf O Hf O O Hf O O O O Lu Lu O O O Lu O Lu O Lu Lu Lu O Lu O O O O O", "tags": "01101100010001111011011010111101100111011111110010010011101000001100010021211111222212222112121221111122111221211121212122121212122221222111221111111111111111111111", "positions_angstrom": [[5.265, 9.789, 6.211], [7.569, 5.757, 9.271], [0.563, 7.016, 13.26], [4.364, 3.748, 6.616], [8.588, 5.136, 10.363], [0.87, 5.771, 14.287], [2.082, 4.79, 7.266], [4.171, 7.804, 8.224], [0.012, 1.104, 6.938], [7.966, 8.596, 11.937], [4.382, 6.175, 7.943], [0.307, 8.926, 5.946], [2.952, 1.602, 7.421], [8.892, 0.356, 11.062], [9.205, 9.272, 11.099], [9.8, 2.814, 10.911], [3.927, 5.638, 11.523], [5.263, 8.869, 7.588], [7.882, 2.352, 12.689], [7.431, 6.337, 12.799], [6.665, 4.502, 8.736], [3.993, 7.25, 11.289], [1.771, 2.93, 9.137], [0.81, 10.486, 6.049], [1.392, 6.977, 17.046], [8.231, 9.89, 6.183], [1.316, 8.313, 12.633], [6.849, 7.329, 11.733], [1.83, 4.607, 13.757], [1.796, 6.047, 18.325], [0.596, 0.721, 8.436], [8.564, 2.03, 14.219], [9.828, 5.457, 14.586], [3.448, 6.298, 5.575], [4.139, 8.991, 5.285], [7.491, 6.826, 15.593], [3.13, 1.349, 11.55], [4.639, 3.742, 13.429], [2.056, 1.378, 8.754], [4.588, 1.001, 12.028], [9.319, 8.435, 9.729], [0.139, 9.079, 11.828], [6.762, 6.859, 10.158], [8.598, 3.09, 15.455], [10.015, 4.404, 10.324], [3.031, 3.073, 11.481], [1.498, 8.148, 5.155], [10.365, 4.466, 8.742], [8.467, 1.906, 11.204], [6.758, 9.815, 5.524], [2.825, 8.132, 7.366], [6.216, 3.2, 9.588], [8.307, 6.558, 8.035], [2.994, 7.885, 5.758], [4.043, 7.874, 9.797], [2.785, 0.75, 10.045], [4.279, 4.09, 11.881], [8.932, 0.849, 6.574], [2.601, 7.85, 11.816], [9.318, 9.075, 5.257], [3.603, 5.219, 6.836], [0.397, 2.699, 6.827], [4.455, 2.186, 7.222], [5.073, 0.924, 6.385], [5.514, 3.688, 10.936], [0.604, 4.874, 11.344], [5.297, 2.321, 8.621], [10.45, 8.149, 7.364], [1.056, 3.74, 7.936], [5.317, 7.824, 12.037], [9.045, 8.014, 8.194], [8.076, 9.159, 7.616], [2.165, 5.252, 23.564], [3.933, 2.747, 18.502], [9.16, 5.252, 23.561], [9.068, 8.058, 18.352], [1.874, 9.16, 13.862], [3.925, 8.672, 18.638], [2.522, 3.33, 16.196], [7.506, 0.224, 19.405], [9.154, 2.443, 23.62], [2.159, 0.002, 23.57], [0.411, 1.294, 23.198], [0.415, 0.04, 21.615], [9.29, 2.33, 17.466], [9.167, 9.131, 22.101], [9.165, 0.003, 23.572], [0.411, 2.766, 21.812], [3.912, 6.542, 23.197], [5.16, 10.111, 14.57], [7.462, 6.547, 18.068], [5.662, 7.692, 23.624], [7.614, 5.164, 19.525], [5.658, 0.002, 23.557], [0.641, 0.159, 14.752], [7.42, 0.035, 21.614], [2.163, 3.88, 22.093], [9.149, 3.95, 20.038], [1.869, 1.321, 19.061], [10.237, 6.944, 16.956], [5.863, 2.878, 17.741], [5.146, 8.673, 16.886], [9.158, 3.877, 22.095], [7.398, 5.288, 21.614], [0.366, 4.978, 19.435], [4.035, 1.028, 19.727], [3.972, 0.181, 17.944], [5.655, 3.882, 22.097], [2.165, 2.444, 23.621], [7.672, 3.915, 17.846], [2.162, 7.694, 23.622], [7.591, 9.381, 17.9], [2.338, 9.297, 19.92], [5.796, 4.294, 19.828], [7.417, 8.012, 21.812], [9.376, 1.216, 19.172], [5.658, 5.25, 23.575], [5.947, 1.6, 19.563], [3.9, 0.033, 21.609], [0.292, 1.328, 16.548], [5.663, 9.124, 22.093], [5.655, 2.442, 23.621], [2.04, 4.07, 20.04], [3.913, 8.009, 21.804], [2.449, 8.208, 17.081], [3.907, 1.293, 23.19], [2.487, 1.654, 17.084], [3.909, 2.756, 21.796], [7.411, 1.393, 17.568], [7.412, 6.542, 23.198], [0.415, 8.012, 21.802], [0.417, 5.29, 21.61], [7.405, 2.762, 21.802], [0.521, -0.079, 19.483], [0.415, 6.546, 23.192], [2.164, 9.13, 22.095], [3.917, 5.286, 21.613], [5.751, 6.735, 16.729], [9.068, 9.291, 20.032], [4.635, 6.829, 18.616], [7.408, 1.296, 23.193], [9.167, 7.692, 23.624], [4.438, 6.738, 15.199], [5.416, 9.524, 19.88], [1.752, 6.25, 15.588], [3.625, 8.851, 15.197], [6.374, -0.076, 16.295], [7.558, 0.847, 14.64], [0.145, 9.236, 18.015], [9.778, 9.298, 14.746], [8.778, 5.232, 16.419], [9.447, 6.476, 19.589], [3.688, 4.688, 15.17], [10.279, 4.076, 17.676], [5.533, 1.523, 13.83], [0.986, 3.107, 12.515], [8.789, 7.436, 14.041], [7.436, 2.245, 10.032], [3.801, 4.914, 19.161], [10.119, 1.729, 13.798], [5.107, 4.736, 16.966], [5.318, 1.98, 16.035], [1.885, 1.136, 12.56], [2.483, 0.27, 15.65]]}, "run_times": ["melt and quench of 2 cells with the learned potential PET-MAD, 64 runs (164 atoms): 2,737 to 4,659 s each on 4 vCPUs (AMD EPYC, Intel Xeon).", "r²SCAN relaxation, 128 runs (164 atoms): 130 to 1,307 s each on 16 vCPUs (AMD EPYC, Intel Xeon).", "HSE06 single point, 4 runs (164 atoms): 473 to 563 s each on 16 vCPUs (AMD EPYC)."]}